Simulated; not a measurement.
{"formula": "Sr2GdMoO6", "space_group": "P2_1/c", "property": "phonon spectrum", "method": {"name": "harmonic phonons by finite displacements in r²SCAN+U", "program": "The DFT code for the forces and phonopy 4.13 for the interpolation, with our own scripts for the force constants and sums", "known_error": "In our tests of r²SCAN on magnetic insulators, mostly with a U, the highest optical frequency at Γ, without any longitudinal shift, was typically 1% from the measured one and at worst 35% (17 crystals), and the entropy, which lacks the spins' part, up to 22% too low (4)."}, "notes": ["The force constants are from frozen waves at 8 distinct wavevectors, on a superlattice that is at least 11 Å across.", "Its magnetic state has less symmetry than its space group, as has any distortion that comes with it, which can split modes, and where it makes two kinds of one named point, the softer is listed.", "The LO–TO splitting is from Born charges and ε∞ found by perturbation theory with PBEsol+U, on the crystal as relaxed in PBEsol+U, with a U of 4.38 eV on Mo, so the longitudinal modes and the highest frequency are less sure than the rest.", "The sums over the modes are given whether or not the crystal survives to each temperature, and leave out anharmonicity, thermal expansion and the spins' part.", "An instability between the calculated wavevectors could be missed, as could a weak one to a uniform strain.", "The Debye temperature is that of a Debye spectrum with the same mean frequency, and can lie far from the usual one, which rests on the sound waves.", "The dispersion's lines are in the reciprocal axes of the conventional cell, and run from Γ up to the wave that doubles the primitive cell. A point with * is interpolated, which is least sure for the lowest branches, and can make a real mode imaginary. At ζ = 0 the longitudinal modes have their shift for that direction.", "Wavevectors q are in the reciprocal axes of the conventional cell.", "The remaining notes are on the crystal's structure and ground state.", "The gap in r²SCAN+U may be too narrow, but a U on Mo or W can also open a gap in a crystal that is really a metal.", "r²SCAN+U can choose the wrong magnetic order, or give one to a crystal that really has none."], "values": {"has_imaginary_modes": false, "highest_frequency_cm-1": 769, "optical_frequencies_at_gamma_cm-1": [74, 87, 93, 97, 104, 108, 117, 121, 122, 127, 128, 137, 143, 144, 145, 159, 162, 162, 163, 183, 183, 191, 201, 207, 213, 227, 243, 254, 266, 266, 275, 300, 306, 311, 325, 327, 331, 346, 362, 364, 367, 368, 389, 418, 420, 458, 468, 483, 488, 514, 526, 542, 549, 554, 682, 756, 769], "frequencies_at_zone_boundary_cm-1": {"q = (0, 0, 1/2)": [53, 53, 57, 57, 96, 96, 109, 109, 118, 118, 120, 120, 128, 128, 138, 138, 144, 144, 161, 161, 173, 173, 190, 190, 196, 196, 215, 215, 242, 242, 260, 260, 266, 266, 302, 302, 325, 325, 338, 338, 358, 358, 371, 371, 404, 404, 413, 413, 465, 465, 488, 488, 527, 527, 552, 552, 721, 721, 757, 757], "q = (0, 1/2, 1/2)": [57, 57, 82, 82, 87, 87, 99, 99, 100, 100, 120, 120, 148, 148, 164, 164, 165, 165, 172, 172, 181, 181, 184, 184, 199, 199, 199, 199, 240, 240, 247, 247, 271, 271, 310, 310, 322, 322, 348, 348, 354, 354, 359, 359, 400, 400, 420, 420, 504, 504, 505, 505, 523, 523, 530, 530, 721, 721, 748, 748], "q = (1/2, 0, 0)": [62, 64, 69, 76, 88, 89, 94, 96, 103, 105, 107, 115, 139, 151, 151, 151, 159, 163, 172, 172, 178, 181, 188, 191, 197, 198, 199, 205, 219, 222, 245, 256, 281, 288, 298, 312, 313, 325, 333, 345, 347, 358, 359, 367, 404, 412, 436, 436, 497, 499, 502, 509, 522, 525, 527, 530, 712, 721, 745, 755], "q = (1/2, 1/2, 1/2)": [63, 63, 71, 71, 99, 99, 101, 101, 104, 104, 106, 106, 118, 118, 133, 133, 146, 146, 175, 175, 185, 185, 188, 188, 204, 204, 208, 208, 224, 224, 254, 254, 258, 258, 302, 302, 303, 303, 344, 344, 358, 358, 375, 375, 411, 411, 425, 425, 471, 471, 483, 483, 525, 525, 532, 532, 671, 671, 760, 760], "q = (1/2, 0, 1/2)": [68, 68, 72, 72, 85, 85, 94, 94, 109, 109, 116, 116, 129, 129, 145, 145, 162, 162, 171, 171, 177, 177, 183, 183, 196, 196, 205, 205, 240, 240, 247, 247, 266, 266, 313, 313, 322, 322, 331, 331, 348, 348, 367, 367, 415, 415, 435, 435, 499, 499, 508, 508, 524, 524, 525, 525, 687, 687, 760, 760], "q = (0, 1/2, 0)": [70, 70, 77, 77, 89, 89, 96, 96, 106, 106, 114, 114, 128, 128, 156, 156, 159, 159, 180, 180, 181, 181, 184, 184, 195, 195, 214, 214, 249, 249, 251, 251, 268, 268, 295, 295, 310, 310, 348, 348, 355, 355, 368, 368, 398, 398, 423, 423, 501, 501, 509, 509, 523, 523, 532, 532, 688, 688, 759, 760], "q = (1/2, 1/2, 0)": [74, 74, 84, 84, 88, 88, 99, 99, 101, 101, 105, 105, 124, 124, 130, 130, 167, 167, 174, 174, 180, 180, 187, 187, 203, 203, 216, 216, 230, 230, 247, 247, 279, 279, 296, 296, 308, 308, 346, 346, 353, 353, 365, 365, 415, 415, 433, 433, 468, 468, 482, 482, 520, 520, 542, 542, 698, 698, 749, 750]}, "dispersion_cm-1": {"(ζ, 0, 0)": {"ζ = 0": [0, 0, 0, 74, 88, 93, 97, 104, 109, 117, 121, 123, 128, 130, 137, 143, 144, 150, 159, 162, 163, 180, 183, 187, 191, 207, 213, 227, 236, 243, 254, 266, 266, 275, 300, 306, 311, 327, 331, 337, 361, 364, 367, 368, 389, 406, 418, 420, 458, 468, 483, 496, 526, 542, 549, 554, 682, 695, 756, 769], "ζ = 1/4*": [53, 53, 72, 73, 86, 92, 96, 106, 106, 113, 119, 122, 128, 129, 136, 146, 147, 152, 167, 168, 169, 178, 183, 188, 195, 197, 216, 227, 230, 240, 245, 261, 268, 283, 297, 313, 318, 322, 331, 334, 353, 354, 363, 367, 402, 416, 422, 431, 474, 478, 498, 500, 527, 530, 542, 544, 695, 706, 753, 765], "ζ = 1/2": [62, 64, 69, 76, 88, 89, 94, 96, 103, 105, 107, 115, 139, 151, 151, 151, 159, 163, 172, 172, 178, 181, 188, 191, 197, 198, 199, 205, 219, 222, 245, 256, 281, 288, 298, 312, 313, 325, 333, 345, 347, 358, 359, 367, 404, 412, 436, 436, 497, 499, 502, 509, 522, 525, 527, 530, 712, 721, 745, 755]}, "(0, ζ, 0)": {"ζ = 0": [0, 0, 0, 74, 87, 93, 97, 105, 108, 117, 122, 123, 127, 128, 137, 143, 145, 148, 159, 162, 163, 183, 183, 188, 201, 207, 209, 224, 235, 244, 254, 266, 266, 275, 305, 306, 311, 325, 331, 346, 362, 363, 364, 368, 384, 389, 418, 420, 458, 481, 488, 514, 526, 542, 549, 554, 659, 682, 756, 769], "ζ = 1/4*": [41, 46, 75, 83, 85, 89, 100, 102, 105, 115, 116, 122, 125, 130, 132, 139, 147, 156, 167, 172, 181, 183, 188, 189, 197, 198, 211, 227, 237, 248, 250, 260, 261, 284, 298, 304, 310, 314, 337, 348, 356, 360, 362, 379, 383, 396, 418, 426, 476, 487, 496, 516, 520, 537, 542, 547, 671, 687, 755, 768], "ζ = 1/2": [70, 70, 77, 77, 89, 89, 96, 96, 106, 106, 114, 114, 128, 128, 156, 156, 159, 159, 180, 180, 181, 181, 184, 184, 195, 195, 214, 214, 249, 249, 251, 251, 268, 268, 295, 295, 310, 310, 348, 348, 355, 355, 368, 368, 398, 398, 423, 423, 501, 501, 509, 509, 523, 523, 532, 532, 688, 688, 759, 760]}, "(0, 0, ζ)": {"ζ = 0": [0, 0, 0, 74, 88, 93, 97, 104, 110, 117, 121, 123, 128, 132, 137, 143, 144, 149, 159, 162, 163, 177, 183, 191, 201, 207, 213, 226, 227, 243, 266, 266, 271, 277, 300, 306, 315, 327, 331, 344, 357, 364, 367, 368, 389, 392, 418, 420, 459, 468, 483, 489, 526, 542, 549, 554, 682, 709, 756, 769], "ζ = 1/4*": [29, 31, 65, 70, 76, 95, 98, 111, 112, 119, 120, 123, 128, 132, 139, 142, 143, 146, 157, 162, 170, 174, 182, 190, 198, 205, 214, 222, 234, 247, 255, 263, 272, 272, 302, 305, 319, 327, 333, 342, 357, 362, 369, 370, 392, 401, 415, 418, 461, 467, 485, 489, 526, 536, 550, 553, 698, 717, 756, 765], "ζ = 1/2": [53, 53, 57, 57, 96, 96, 109, 109, 118, 118, 120, 120, 128, 128, 138, 138, 144, 144, 161, 161, 173, 173, 190, 190, 196, 196, 215, 215, 242, 242, 260, 260, 266, 266, 302, 302, 325, 325, 338, 338, 358, 358, 371, 371, 404, 404, 413, 413, 465, 465, 488, 488, 527, 527, 552, 552, 721, 721, 757, 757]}}, "density_of_states": {"bin_width_cm-1": 40, "percent_of_modes": [0, 5, 14, 10, 13, 7, 7, 6, 8, 4, 6, 2, 6, 5, 0, 0, 0, 3, 3, 1]}, "mean_frequency_cm-1": 290, "mean_frequency_by_element_cm-1": {"Sr": 128, "Gd": 145, "Mo": 252, "O": 374}, "debye_temperature_of_the_mean_frequency_K": 556, "widest_gap_cm-1": 103, "branch_groups": [{"branches": 34, "range_cm-1": [0, 288], "kinetic_energy_percent": {"O": 37, "Sr": 35, "Gd": 17, "Mo": 11}}, {"branches": 14, "range_cm-1": [294, 437], "kinetic_energy_percent": {"O": 84, "Mo": 13}}, {"branches": 8, "range_cm-1": [458, 554], "kinetic_energy_percent": {"O": 96}}, {"branches": 2, "range_cm-1": [657, 726], "kinetic_energy_percent": {"O": 93}}, {"branches": 2, "range_cm-1": [745, 769], "kinetic_energy_percent": {"O": 99}}], "zero_point_energy_meV_per_atom": 53.9, "vibrational_free_energy_meV_per_atom": {"50 K": 54, "100 K": 51, "200 K": 39, "298 K": 18, "600 K": -85, "1000 K": -278}, "vibrational_entropy_J_per_K_mol_atoms": {"50 K": 1.9, "100 K": 6.9, "200 K": 16.6, "298 K": 24.2, "600 K": 39.9, "1000 K": 52.2}, "isochoric_heat_capacity_J_per_K_mol_atoms": {"50 K": 4.3, "100 K": 10.4, "200 K": 17.5, "298 K": 20.6, "600 K": 23.7, "1000 K": 24.5}, "isochoric_specific_heat_at_298_K_J_per_g_K": 0.394, "mean_on_site_force_constant_N_per_m": {"Sr": 104, "Gd": 245, "Mo": 461, "O": 160}, "rms_displacement_along_one_axis_at_298_K_Å": {"Sr": 0.089, "Gd": 0.066, "Mo": 0.058, "O": 0.094}, "rms_displacement_along_one_axis_at_0_K_Å": {"Sr": 0.042, "Gd": 0.03, "Mo": 0.031, "O": 0.061}, "rms_displacement_by_axis_at_298_K_Å": {"Sr": {"a": 0.086, "b": 0.089, "c": 0.091}, "Gd": {"a": 0.066, "b": 0.065, "c": 0.068}, "Mo": {"a": 0.059, "b": 0.057, "c": 0.06}, "O": {"a": 0.09, "b": 0.096, "c": 0.094}}}, "structure": {"cell": {"a": 5.849, "b": 5.948, "c": 10.002, "beta": 125.39}, "sites": [["Sr", "4e", 0.2657, 0.0386, 0.7504], ["Gd", "2a", 0, 0, 0], ["Mo", "2d", 0.5, 0, 0.5], ["O", "4e", 0.1866, 0.023, 0.2744], ["O", "4e", 0.2761, 0.7022, 0.0453], ["O", "4e", 0.3518, 0.2299, 0.0508]], "relaxed_in": "r²SCAN+U (U = 2.7 eV on Mo)", "starting_structure": "a calculated one from the Materials Project"}, "ground_state": {"method": "r²SCAN+U", "program": "dft", "energy_above_hull_meV_per_atom": 10, "magnetic_order": "antiferromagnetic"}, "notes_on_the_results": {"notes": ["The optical frequencies at Γ are without the shift of the longitudinal modes, which takes none above the highest.", "The zone's boundary is listed only where a wave doubles the cell. The softest mode there has 35% of its kinetic energy on Sr, 34% on Gd, 16% on O and 15% on Mo, and moves the atoms mostly along a.", "The forces are those of its calculated antiferromagnetic order at 0 K."]}, "run_times": {"this_property": ["r²SCAN+U single point, 273 runs (spin-polarised): from 47 s (40 atoms, 48 k-points) to 3.1 min (80 atoms, 24 k-points) on 16 vCPUs (AMD EPYC), summing to 9.3 h.", "PBEsol+U single point, 2 runs (40 atoms, 16 k-points, spin-polarised): 37 to 46 s each on 4 vCPUs (Intel Xeon 6975P-C).", "PBEsol+U single point (40 atoms, 75 k-points, spin-polarised): 97 s on 16 vCPUs (AMD EPYC).", "PBEsol+U search for the lowest filling of the orbitals (40 atoms, 9 k-points, spin-polarised, light settings): 5.3 min on 4 vCPUs (Intel Xeon 6975P-C).", "PBEsol+U relaxation (40 atoms, 16 k-points, spin-polarised, 7 steps): 5.8 min on 4 vCPUs (Intel Xeon Platinum 8259CL).", "PBEsol+U single point with band energies, 3 runs (40 atoms, 75 k-points, spin-polarised): from 4.0 min (bands at 49 k-points) to 5.4 min (bands at 15 k-points) on 4 vCPUs, summing to 13 min.", "PBEsol+U DFPT permittivity and Born charges with their ground state (40 atoms, 45 k-points, 96-point k-mesh for the field's response in a reduced basis, spin-polarised): 15 min on 32 vCPUs (AMD EPYC).", "phonopy, phonon spectrum and thermal properties from given force constants (20 atoms): 12 s on 4 vCPUs (Intel Xeon).", "phonopy, phonon density of states from given force constants (20 atoms): 4 s on 4 vCPUs (Intel Xeon).", "phonopy, phonon dispersion from given force constants (20 atoms): 2 s on 4 vCPUs (Intel Xeon).", "Together these used 159 vCPU-hours."]}}